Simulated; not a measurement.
{"film": "amorphous Ga–Zn oxide (Ga:Zn = 1:1)", "defect": "two H in an oxygen vacancy", "method": "Plane-wave PAW DFT in VASP 6.6.1, with the potentials In_d, Ga_d_GW, Zn, O and H, at 450 eV, in a periodic amorphous cell of about 72 metal atoms, made self-consistent at the one k-point (¼, ¼, ¼). Each run begins with a rough one in PBEsol, which in a charged cell gives a BRMIX warning, as it starts from neutral atoms. Every run is a single point at a structure that r²SCAN relaxed in our DFT code, in a cell that a learned potential had quenched. A defect's structure is a minimum from a search about one site. It needn't be the lowest there, nor its charge the stable one. The cell has one defect for about 100 O, and a uniform background cancels any charge. Its O are matched to the perfect film's by the least movement, which also names any vacant site, and a distance from the defect is from the nearest of that site and its H. r²SCAN and LAK are meta-GGAs, and HSE06 is a screened hybrid. A quadrupole coupling, as NMR sees it, is C_Q = eQV_zz/h, where V_zz is the largest principal value in size of the electric field gradient at the nucleus, with the atoms at rest and no spin. η is that tensor's asymmetry, from 0 to 1, and near 1 the sign of C_Q means little. Q is 2.85783 for ²H, −25.58 for ¹⁷O, 772 for ¹¹⁵In, 107 for ⁷¹Ga and 122 for ⁶⁷Zn, in mb (Pyykkö, Mol. Phys. 116, 1328, 2018), the last good to 8%. The cores are frozen, so their polarisation is left out. The atoms described are any H, any hydroxyl's O, the nearest metal to any H on metal and, where electrons are trapped, the nearby metal or pair of metals whose spheres gain most s electrons in r²SCAN. Beside an H, those must also match the metals that hold the electrons in our DFT code. If that leaves no O or no metal, the most changed one is added, which is that within 4 Å whose 1s level the defect moves most, up or down. In, Ga and Zn count as bonded to O within 2.65, 2.35 and 2.5 Å, and to H within 2.45, 2.2 and 2.25, and H to O within 1.3.", "film's_making": "The film is modelled by 8 cubic, periodic and stoichiometric cells of 162 atoms, with no surface and no hydrogen of their own. A learned potential cooled each from a melt, at 10 K/ps from 1,900 to 700 K, at no pressure. r²SCAN relaxed the cells to zero pressure, though a cube keeps a shear stress of about 1 GPa, and aged them: it put a vacancy (neutral, and +2) or a proton at each O, or a hydride beside each metal atom, relaxed, undid that and relaxed again, and kept any form that was over 0.04 eV lower with no O–O or metal–metal bond. A wider search can still find lower ones. A sputtered or ALD film isn't made so, and its structure may differ.", "known_errors": "Against PySCF's r²SCAN with all electrons in 11 small molecules, the gradients at In, Ga and Zn were on average 10 to 12% too small with the usual potentials, and 2 to 4% with semicore ones, which free the next s and p shells. With either they were about 4% too small at O, and 3% too large at H. In four cells of amorphous InGaZnO₄, semicore potentials raised In's by 10%, Ga's by 9% and Zn's by 4%. No value here is corrected for that. In five defects' cells with the usual potentials, a cutoff of 600 eV or four k-points moved an element's in r²SCAN by under 1% on average. No larger cell was tried, and no second code has repeated a film.", "lab_check": "Against seven measured couplings of Zn, Ga and O in crystalline oxides and hydroxides, r²SCAN's median miss was 20%, which misses our bar of 15%, LAK's 20% and HSE06's 18%. r²SCAN's were 20 to 26% too small at three Ga, 43% at the one Zn, and up to 17% too large at three O. With semicore potentials, which we tried afterwards, its median miss was 18%. We found none at In or H, or in a film.", "series": "Quadrupole couplings: pairs of H in oxygen vacancies in amorphous Ga–Zn oxide (Ga:Zn = 1:1)", "cell": {"name": "cell 6, site 89", "atoms_with_no_defect": "Ga36 Zn36 O90", "side_Å": 12.66, "film's_density_g/cm³": 5.17}, "charge": "+2", "hydrogen_is": "one H on metal and a hydroxyl", "metals_about_the_vacant_site_in_the_perfect_film": "Ga2Zn", "atoms_within_4_Å_of_the_defect_or_described_below,_by_their_numbers_in_this_cell,_xyz_in_Å": "the vacant site: 0.01 -0.51 0.05; H 161: 0.00 0.00 0.00; H 162: -1.67 -0.86 2.08; O 157: -2.54 -1.25 1.90; Ga 13: 0.13 0.67 1.46; O 135: -0.09 -0.58 2.92; Zn 45: -0.02 0.55 -1.87; Zn 40: -2.78 -2.38 3.54; Zn 57: -4.01 -0.10 1.29; Zn 37: -2.62 -2.10 -0.01; Ga 12: 0.36 -2.40 3.09; Zn 39: -2.70 0.83 4.04; O 136: -1.08 -3.07 0.32; O 116: -1.04 2.01 1.72; Ga 6: 0.66 -3.30 0.02; O 103: 1.87 0.19 -2.18; O 147: 1.83 1.39 1.74; O 128: 2.91 -0.91 0.15; O 145: -1.12 -3.55 3.18; O 93: -3.54 1.40 2.50; O 92: -1.59 1.67 -1.95; O 153: -3.15 -0.90 4.84; O 100: 1.49 -2.86 -1.50; Ga 15: 2.61 -1.41 -1.60; O 114: 1.48 -2.88 1.69; O 139: -2.69 -1.10 -1.68; Zn 71: 0.07 0.35 4.71; Ga 22: 3.23 0.87 0.60; O 79: -0.39 -0.62 -3.33; Ga 32: -3.18 0.68 -1.84; Zn 69: -2.69 2.54 0.79; O 72: -3.90 1.16 -0.21; Ga 30: -1.69 -1.81 -3.09; O 86: -4.31 -2.90 0.24; Zn 50: -1.31 -4.64 1.45; O 150: -1.27 1.85 4.80; O 155: -5.54 -0.84 2.10; O 140: -4.15 -3.67 3.25; O 83: 3.30 2.14 -0.72", "nuclei": [{"nucleus": "²H of atom 161", "is": "an H on metal", "neighbours_(and_how_many_O_each_metal_has)": "Ga at 1.61 Å (3 O), Zn at 1.95 Å (3 O); nearest O at 2.84 and 2.88 Å", "C_Q_MHz": {"r²SCAN": 0.074, "LAK": 0.077, "HSE06": 0.076}, "η": {"r²SCAN": 0.13, "LAK": 0.12, "HSE06": 0.14}}, {"nucleus": "²H of atom 162", "is": "a hydroxyl's H", "neighbours_(and_how_many_O_each_metal_has)": "nearest O at 0.974 and 1.81 Å; its O has Zn at 1.96 Å (4 O), Zn at 2.01 Å (4 O), Zn at 2.09 Å (4 O)", "C_Q_MHz": {"r²SCAN": 0.262, "LAK": 0.262, "HSE06": 0.264}, "η": {"r²SCAN": 0.05, "LAK": 0.05, "HSE06": 0.05}}, {"nucleus": "¹⁷O of atom 157", "is": "a hydroxyl's O", "neighbours_(and_how_many_O_each_metal_has)": "Zn at 1.96 Å (4 O), Zn at 2.01 Å (4 O), Zn at 2.09 Å (4 O); H at 0.974 Å", "from_the_defect_Å": 0.97, "in_the_perfect_film": "Zn at 1.93 Å (4 O), Zn at 1.95 Å (4 O), Zn at 2.02 Å (4 O), Zn at 2.15 Å (5 O)", "moved_from_there_Å": 0.21, "in_the_perfect_film_in_r²SCAN": {"C_Q_MHz": -3.38, "η": 0.65}, "C_Q_MHz": {"r²SCAN": -5.55, "LAK": -5.84, "HSE06": -5.64}, "η": {"r²SCAN": 0.96, "LAK": 0.89, "HSE06": 0.95}}, {"nucleus": "⁷¹Ga of atom 13", "is": "the nearest metal to an H on metal", "neighbours": "O at 1.80, 1.87 and 1.94 Å; H at 1.61 Å; nearest metal Ga at 3.19 Å", "from_the_defect_Å": 1.61, "in_the_perfect_film": "O at 1.81, 1.83, 1.89 and 1.90 Å; nearest metal Zn at 2.98 Å", "moved_from_there_Å": 0.27, "in_the_perfect_film_in_r²SCAN": {"C_Q_MHz": -14.8, "η": 0.57}, "C_Q_MHz": {"r²SCAN": 15.5, "LAK": 15.6, "HSE06": 16.1}, "η": {"r²SCAN": 0.79, "LAK": 0.8, "HSE06": 0.81}}], "other_atoms_within_4_Å": {"columns": "the atom (and its neighbours), its distance from the defect in Å, C_Q in MHz in the perfect film in r²SCAN, the same here in r²SCAN, LAK and HSE06, and η here in r²SCAN", "rows": ["O 135 (Ga2Zn) 1.81 5.25 4.77 4.51 4.92 0.65", "Zn 45 (3 O and 1 H, was 4 O) 1.95 24.6 37.5 37.7 38.1 0.39", "Zn 40 (4 O) 2.38 -21.1 17.4 17.8 17.6 0.76", "Zn 57 (4 O) 2.59 20.1 -17.7 -18.0 -18.6 0.86", "Zn 37 (4 O) 2.61 -17.0 27.9 28.4 28.5 0.76", "Ga 12 (4 O) 2.74 12.2 9.7 9.7 10.0 0.78", "Zn 39 (3 O, was 5 O) 2.79 13.2 54.2 55.2 54.5 0.25", "O 136 (GaZn2) 2.80 4.19 4.72 4.42 4.88 0.69", "O 116 (GaZn2, was GaZn3) 2.84 -4.25 5.00 4.70 5.16 0.84", "Ga 6 (4 O) 2.86 -14.3 -25.7 -25.8 -27.0 0.82", "O 103 (Ga2Zn) 2.88 5.18 5.88 5.61 6.01 0.18", "O 147 (Ga3) 2.88 5.98 5.57 5.19 5.78 0.15", "O 128 (Ga2Zn) 2.93 5.03 5.04 4.75 5.16 0.49", "O 145 (GaZn3) 2.95 -2.05 -1.97 -1.94 -2.03 0.88", "O 93 (GaZn3) 2.97 -2.40 2.76 2.68 2.84 0.93", "O 92 (Ga2Zn) 3.02 5.93 5.98 5.61 6.16 0.12", "O 153 (GaZn3) 3.14 -2.85 1.93 1.84 2.00 0.90", "O 100 (Ga2Zn) 3.18 4.82 5.47 5.04 5.70 0.60", "Ga 15 (4 O) 3.21 13.1 13.8 13.8 14.4 0.41", "O 114 (Ga2Zn2) 3.24 2.59 3.93 3.72 4.06 0.96", "O 139 (Ga2Zn) 3.26 4.54 4.92 4.60 5.11 0.44", "Zn 71 (4 O) 3.38 -16.5 -13.9 -13.9 -14.2 0.54", "Ga 22 (4 O) 3.39 -17.3 -19.0 -19.1 -20.0 0.53", "O 79 (GaZn2) 3.41 5.24 5.52 5.16 5.69 0.68", "Ga 32 (4 O) 3.73 -4.2 -5.5 -5.6 -5.8 0.29", "Zn 69 (5 O) 3.78 -19.8 18.6 19.0 18.8 0.58", "O 72 (GaZn3) 3.78 -1.47 -1.60 -1.45 -1.73 0.31", "Ga 30 (4 O) 3.80 -11.4 -15.1 -15.1 -15.8 0.77", "O 86 (Zn3) 3.81 3.34 3.23 3.02 3.35 0.84", "Zn 50 (4 O) 3.85 -15.4 -27.3 -27.5 -28.3 0.64", "O 150 (GaZn3) 3.86 -3.42 -2.59 -2.51 -2.67 0.15", "O 155 (GaZn2) 3.87 3.44 3.75 3.51 3.91 0.26", "O 140 (GaZn3) 3.93 -3.09 2.77 2.63 2.90 0.92", "O 83 (Ga2Zn) 4.00 4.58 4.65 4.36 4.79 0.86"]}, "run_times": ["r²SCAN ground state, with core levels and field gradients, in VASP, 2 runs (162 to 163 atoms): 529 to 590 s each on 16 vCPUs (AMD EPYC).", "LAK ground state, with core levels and field gradients, in VASP (163 atoms): 920 s on 16 vCPUs (AMD EPYC).", "HSE06 ground state, with core levels and field gradients, in VASP (163 atoms): 3,375 s on 16 vCPUs (AMD EPYC)."]}